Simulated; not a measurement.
{"formula": "SrPbF6", "space_group": "Fm-3m", "property": "orbital make-up of the electronic states", "method": {"name": "r²SCAN, with Löwdin's projections of the states", "program": "our DFT code", "known_error": "In our tests on 61 crystals, our DFT code and VASP agreed within 0.05 eV on a centre and 1 point on a share nine times in ten, but another choice of orbitals often changes a share by 10 to 60% of itself, and typically moves a centre by 0.1 eV, or by 0.3 for an early metal's d and 0.7 for a metal's p."}, "notes": ["Our DFT code projects the states on free atoms' orbitals, made orthogonal by Löwdin's method, and our own script averages over energy, so counts and shares are approximate.", "A shell's centre is the mean energy of the middle 80% of its filled states, over all its element's atoms, and its marks are the means around their 10% and 90% points. Its count includes its share of the bonds, so a formally empty shell has one too.", "What a shell has below the lowest energy that is counted, as in the 2s bands of N, O and F, is left out, so its count can be short.", "Energies are from the valence-band top, and states are counted down to −12 eV, or −17 for Pb 6s. A shell may have gaps between its marks, so its centre is a mean and needn't be a level. Weight in a distant band can pull a mark far out, and the centre too.", "The shares of the highest filled and the lowest empty state are means over any states that are degenerate with them. Those within 0.3 eV can differ, since a flatter band nearby can outweigh that state.", "The rest of the states lies in shells that aren't named, such as most elements' outer s, or in no orbital, as between the atoms. Most metals' empty p shells aren't projected on, so their neighbours' counts and shares take in part of that weight.", "The empty d shell of Sr is projected on for the shares, and not for the counts.", "The d shell of Sr is wide enough to take in part of the neighbours' states, so its weight in the filled states can be too high.", "These states are calculated without spin–orbit coupling, which would split Pb 6p.", "The remaining notes are on the crystal's structure and ground state.", "The gap of a halide in r²SCAN is typically 25 to 35% too narrow, by our tests."], "structure": {"cell": {"a": 8.951}, "sites": [["Sr", "4a", 0, 0, 0], ["Pb", "4b", 0.5, 0.5, 0.5], ["F", "24e", 0.2688, 0, 0]], "relaxed_in": "r²SCAN", "starting_structure": "a calculated one from the Open Quantum Materials Database"}, "values": {"filled_shells": {"Pb 6s": {"electrons_per_atom": 0.7, "centre_eV": -5.38, "lower_mark_eV": -5.5, "upper_mark_eV": -5.3}, "Pb 6p": {"electrons_per_atom": 0.6, "centre_eV": -2.19, "lower_mark_eV": -2.5, "upper_mark_eV": -0.9}, "F 2p": {"electrons_per_atom": 5.6, "centre_eV": -0.73, "lower_mark_eV": -2.5, "upper_mark_eV": -0.1}}, "shares_within_0.3_eV_of_the_valence_band_top_percent": {"F 2p": 98, "the rest": 1}, "shares_within_0.3_eV_of_the_conduction_band_bottom_percent": {"Pb 6s": 45, "F 2p": 36, "Sr 4d": 5, "the rest": 13}, "shares_of_the_highest_filled_state_percent": {"F 2p": 100}, "shares_of_the_lowest_empty_state_percent": {"Pb 6s": 43, "F 2p": 32, "the rest": 25}}, "ground_state": {"method": "r²SCAN", "program": "our DFT code", "energy_above_hull_meV_per_atom": 33, "magnetic_order": "none"}, "notes_on_the_results": {"notes": ["The remaining notes are on the crystal's structure and ground state.", "The crystal lies 33 meV per atom above another structure of this formula, one built by analogy with a form of SrHfF₆, in space group P2_1/c."]}, "run_times": {"this_property": ["Our DFT code, r²SCAN single point with density of states, 2 runs (8 atoms, 5×5×5 k-mesh, 11×11×11 k-mesh for the density of states): 5 to 7 s each on 16 vCPUs (Intel Xeon).", "Of these, the runs added for the analysis of the shells (methods run: r²SCAN) used 1.9 vCPU-minutes.", "Of these, the runs added for the analysis of the band edges (methods run: r²SCAN) used 80 vCPU-seconds.", "A calculation may also rest on runs that weren't added for it."]}}